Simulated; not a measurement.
{"formula": "ZnSnP2", "space_group": "I-42d", "property": "the optical frequencies, with the atoms that move in each", "method": {"name": "lattice dynamics at Γ, starting from the crystal as relaxed in BLYP", "program": "our DFT code", "run_in": "BLYP", "as_run": ["Our DFT code calculated the vibrations at Γ by perturbation theory in BLYP, for the relaxed crystal."], "in_general": "The harmonic frequencies at the zone centre of the primitive cell are calculated in the ground state's own method and magnetic order, for a metal or an insulator. They leave out the longitudinal shift, anharmonicity and the rest of the zone, so they can't show that a crystal is stable. Against 15 or more crystals' measurements, r²SCAN's and HSE06's highest frequency was typically 2 or 3% off, more if soft. Our DFT code gives the force constants, or VASP the forces on displaced atoms, from which our own scripts take them. The scripts impose the crystal's symmetry and the acoustic sum rule, and find the modes."}, "notes": ["Our DFT code calculated the vibrations at Γ by perturbation theory in BLYP, for the relaxed crystal."], "structure": {"cell": {"a": 5.815, "c": 11.657}, "sites": [["Zn", "4a", 0, 0, 0], ["Sn", "4b", 0, 0, 0.5], ["P", "8d", 0.2292, 0.25, 0.125]], "relaxed_in": "BLYP", "starting_structure": "a calculated one from the Materials Project"}, "values": {"lowest_optical_vibration_at_Γ_in_cm⁻¹": 84, "highest_vibration_at_Γ_without_the_longitudinal_shift_in_cm⁻¹": 316}, "notes_on_the_results": {"notes": ["Optical vibrations at Γ in cm⁻¹, each with the element that has the largest share of its kinetic energy: 84 (×2, 45% Sn), 94 (54% Zn), 97 (46% Zn), 109 (×2, 47% Zn), 155 (×2, 66% Zn), 183 (50% Zn), 269 (100% P), 271 (100% P), 274 (×2, 83% P), 282 (74% P), 288 (×2, 81% P), 296 (×2, 85% P), 300 (100% P), 314 (91% P), 316 (90% P). In a polar crystal these are the transverse frequencies.", "Each element's frequency in cm⁻¹, if one of its atoms moved in every primitive cell, all in step, with the other atoms held, as a root mean square over sites and directions: Zn 144, Sn 146 and P 272. The root mean square of all the frequencies at Γ, with the three acoustic ones as zero, is 218 cm⁻¹."]}, "run_times": {"this_calculation": ["Our DFT code, BLYP DFPT Γ-point phonons with their ground state (8 atoms, 200 k-points): 33 s on 16 vCPUs (AMD EPYC)."]}}